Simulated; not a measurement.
{"formula": "LiAg3Br4", "space_group": "I-42m", "property": "Bader charges", "method": {"name": "r²SCAN+rVV10, with Bader's analysis of the density", "program": "our DFT code", "known_error": "In our tests on over 100 crystals, our DFT code's and VASP's mean charges of an element differed by 0.01 e in the median, and by about 0.3 e at most, in perchlorates, where our DFT code's match a calculation with all the electrons."}, "notes": ["A Bader charge is not an oxidation state: in a salt it's usually smaller, and in an alloy it also counts how the atoms share the space.", "Our own script averages the atoms' charges, and gives any maximum of the density on a bond between two like atoms of a non-metal or metalloid to those atoms.", "The remaining notes are on the crystal's structure and ground state.", "r²SCAN+rVV10 puts Cu's and Ag's filled d levels too high, so such a compound's gap is typically 1 to 2 eV too narrow, and can close."], "structure": {"cell": {"a": 6.112, "c": 12.062}, "sites": [["Li", "2a", 0, 0, 0], ["Ag", "2b", 0, 0, 0.5], ["Ag", "4d", 0, 0.5, 0.25], ["Br", "8i", 0.2367, 0.2367, 0.1187]], "relaxed_in": "r²SCAN+rVV10", "starting_structure": "a calculated one from the Alexandria database"}, "values": {"mean_charges_e": {"Li": 0.89, "Ag": 0.49, "Br": -0.59}, "mean_basin_volumes_Å3": {"Li": 3.8, "Ag": 24.8, "Br": 36.8}}, "ground_state": {"method": "r²SCAN+rVV10", "program": "our DFT code", "energy_above_hull_meV_per_atom": 62, "magnetic_order": "none"}, "run_times": {"this_property": ["Our DFT code, r²SCAN+rVV10 single point with Bader charges (8 atoms, 200 k-points): 29 s on 4 vCPUs (Intel Xeon)."]}}